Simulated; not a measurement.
{"formula": "TlI3", "space_group": "Pnma", "property": "refractive index and optical absorption", "method": {"name": "r²SCAN+rVV10 by independent particles, moved to HSE06's gap, without excitons, local fields, phonons or spin–orbit coupling", "program": "dft", "known_error": "In our tests on 54 crystals with direct gaps over 1.2 eV, it missed the refractive index measured below the gap by 3% on average, while Abbe numbers were about a quarter too high, and absorption near the edge was often only half the measured."}, "notes": ["Local fields, which are strong in a molecule or a molecular ion, would lower the index most along its bonds, and can halve the birefringence. If p, d or f levels of Tl and I form a band edge, spin–orbit coupling mixes them, which can brighten a weak or forbidden transition, though not one that parity forbids, and can shrink the spread between polarisations.", "The onsets share the error of HSE06's gap. In our tests on ten halides of Tl or Pb, HSE06 without spin–orbit coupling missed the measured gap by 0.3 eV on average, either way.", "Coordinates of k are in the reciprocal axes of the conventional cell.", "The remaining notes are on the crystal's structure and ground state.", "The gap of a halide in r²SCAN+rVV10 is typically 25 to 35% too narrow, by our tests.", "With spin–orbit coupling a gap in r²SCAN+rVV10 is usually too narrow, so it needn't be nearer the real one than the gap without."], "caution": "Some of these results are doubtful; see the notes after them.", "structure": {"cell": {"a": 10.451, "b": 6.35, "c": 9.499}, "sites": [["Tl", "4c", 0.1682, 0.25, 0.0251], ["I", "4c", 0.1239, 0.25, 0.5421], ["I", "4c", 0.3497, 0.25, 0.3423], ["I", "4c", 0.4153, 0.25, 0.7633]], "relaxed_in": "r²SCAN+rVV10", "starting_structure": "a calculated one from the Materials Project"}, "values": {"refractive_index_at_long_wavelengths": 2.69, "electronic_permittivity": 7.26, "refractive_index_at_589_nm": 3.21, "refractive_index_at_589_nm_by_polarisation": {"along a": 3.88, "along b": 2.27, "along c": 3.27}, "birefringence_at_long_wavelengths": 0.933, "birefringence_at_589_nm": 1.607, "abbe_number": null, "onset_of_direct_absorption_at_1_per_μm_eV": 2.32, "onset_above_band_gap_eV": 0.12, "onset_of_direct_absorption_at_10_per_μm_eV": 2.58, "direct_absorption_at_589_nm_per_μm": 0, "efficiency_of_an_ideal_solar_cell_0.5_μm_thick_by_direct_absorption_percent": 15.2}, "ground_state": {"method": "r²SCAN+rVV10", "program": "dft", "energy_above_hull_meV_per_atom": 0, "magnetic_order": "none"}, "notes_on_the_results": {"notes": ["Every transition is moved up by 0.53 eV, which makes the least direct gap 2.30 eV, as in HSE06. The band gap in HSE06 is 2.21 eV, and without phonons nothing is absorbed between the two.", "The transition across r²SCAN+rVV10's least direct gap, at a point near k = (0, 0.16, 0.42), is weak: its Kane energy 2|p|²/m is 0.04 eV, as a mean over polarisations (0.00 along a, 0.00 along b and 0.11 along c). The first transition at that point whose mean Kane energy is 1 eV or more lies 0.31 eV higher.", "Some polarisation reaches 1 per μm at 2.31 eV, and at 2.61 eV all of them do, a spread of 0.31 eV. By axis, it is first reached at 2.31 eV along a, 2.61 eV along b and 2.34 eV along c.", "Up to 9 eV, the mean ε₂, smoothed by 0.1 eV, has peaks of 15 at 3.2 eV and 7.6 at 5.4 eV.", "The mean index rises by 0.8522 from 656 to 486 nm, for an Abbe number of 2.6, which doesn't count, since the crystal absorbs at or near those wavelengths.", "Sunlight (AM1.5G) offers 10.5 mA/cm² above the band gap of 2.21 eV, of which a film 500 nm thick on a mirror, with no reflection at its front, absorbs 8.7 by direct transitions. With only the radiative loss of a perfect absorber with that gap, a film's efficiency would be 15.2%.", "Spin–orbit coupling, which is left out, narrows the least direct gap by 0.23 eV, and may move the onsets by as much. The absorption at 589 nm could then be much stronger."]}, "run_times": {"this_property": ["HSE06 single point with band energies (16 atoms, 16 k-points, bands at 3 k-points): 27 s on 32 vCPUs (AMD EPYC).", "r²SCAN+rVV10 single point with independent-particle optics (16 atoms, 45 k-points, 234 bands, k·p interpolation between the k-points): 76 s on 4 vCPUs (AMD EPYC).", "r²SCAN+rVV10 single point with independent-particle optics (16 atoms, 45 k-points, 1 k-point for the optics, 35 empty bands): 43 s on 4 vCPUs (AMD EPYC).", "Together these used 22 vCPU-minutes."]}}